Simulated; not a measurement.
{"material": "amorphous SiO₂/largely crystalline HfO₂ with an oxide layer of 50% Ra and 50% Th", "family": "dipole layers between amorphous silica and largely crystalline hafnia", "design": {"dopant": "Ra", "codopant": "Th", "share": 50}, "added_cations_1e14_per_cm2": {"Ra": 3.63, "Th": 3.63}, "method": "Learned potentials made this structure. NEP89 quenched the two films, and PET-MAD relaxed them, and then, with every mass set to 25 u, melted the middle of the stack at 5000 K, held it at 3200 K for 4.5 ps, cooled it to 1400 K in 9 ps and then to 100 K, and relaxed it. r²SCAN at 500 eV (PAW, Γ point, dipole correction) then relaxed it for up to 12 steps, towards 0.12 eV/Å. Atoms tagged 0 stayed where the potentials put them, and those tagged 2 moved as one body. The undoped stacks' and crystalline oxides' values were calculated beforehand in the DFT code, with the same PAW files. A threshold shift is the vacuum step of a blank, which is the same stack with a layer of HfO₂, less this stack's.", "check_against_measurements": "This method missed its check: for six elements, differences between mean shifts were 0.32 V off, where 0.25 was allowed and predicting no change gives 0.44. That supports a large change's direction, and not its size. The other quantities are unchecked. No measured shift was compared for Ra. No measured shift was compared for Th.", "limits": "There is no silicon channel, gate metal or fixed charge, and the layer was put at the interface by hand. The potentials have no explicit long-range electrostatics. PET-MAD's energies favour large dipoles more than r²SCAN's do, so it probably exaggerates differences between layers. The slab's free faces can set its gap. The melt's height is fixed by an assumed volume for each oxide, which the added thickness mostly repeats.", "note": "This is one small glass. Its step scatters from glass to glass by 0.6 to 1.2 V, depending on the layer, so only the mean of many is a prediction. A state's shares are as the DFT code divides it among the atoms, and another division would give other shares.", "zero_of_the_shifts": "The blank only adds HfO₂ to HfO₂, which should shift nothing, yet its vacuum step lies 0.26 ± 0.05 V from that of the stack with no layer, for an unknown cause. So the zero of these shifts is unsure by about that much, and those from the blank were mostly more negative than the measured ones.", "threshold_shift_of_all_cells_V": {"mean": -0.759, "standard_error": 0.076, "cells": 128, "mean_from_the_stack_with_no_layer": -0.494}, "r2SCAN": {"vacuum_step_hafnia_less_silica_eV": -0.438, "slab_gap_eV": 4.084, "highest_filled_state_shares": {"Si": 0.0, "O": 0.95, "Hf": 0.05, "Ra": 0.0, "Th": 0.0}, "lowest_empty_state_shares": {"Si": 0.03, "O": 0.6, "Hf": 0.1, "Ra": 0.13, "Th": 0.13}, "threshold_shift_V": -0.809, "largest_force_left_eV_per_angstrom": 0.247, "dopants": {"Ra": {"effective_coordination_number": 6.28, "oxygen_bond_angstrom": 2.882, "share_of_its_oxygens_on_Si": 0.09, "share_of_its_oxygens_on_Hf": 0.95}, "Th": {"effective_coordination_number": 5.04, "oxygen_bond_angstrom": 2.285, "share_of_its_oxygens_on_Si": 0.44, "share_of_its_oxygens_on_Hf": 0.56}}, "Si_O_Si_bridges": 44, "oxygens_on_one_Si": 9, "O_O_bonds": 0}, "structure_from_the_learned_potentials": {"cell_angstrom": [10.5, 10.5, 30.0], "elements": "Si O O O O O O Si O Si O O Si O Si Si O O O O O O O Si O Si Si Si O Si O O Si O Si O O O Si Si O O O O O O Si Si O O O O O O Si Si O O O O O Si Si O O O O Si O Si O Si Hf O O Hf O O Hf Hf Hf O O Hf O O Hf O O O O O O Hf Hf O O Hf O O O O O O O O Hf O O Hf O O Hf Hf O O Hf O O O O O O Hf O Hf O O O Hf O O O Hf Hf Hf Hf O O O O O Hf Hf Ra O O O O O O O O Th O O Th Ra Th O Th Ra O Ra", "tags": "11101010101011101001100101010110001111101001011000011100110100110100000121111222111222112121221211121112111222122122121122212111121221212121222211111111111111111111", "positions_angstrom": [[4.493, 5.503, 11.732], [2.5, 9.696, 11.79], [7.545, 5.732, 14.506], [4.388, 4.452, 6.128], [4.665, 9.005, 13.426], [7.135, 4.186, 6.061], [2.144, 2.226, 11.83], [8.097, 5.47, 6.437], [4.742, 1.427, 11.784], [2.338, 1.19, 5.873], [6.416, 1.156, 9.858], [5.652, 2.505, 7.506], [5.57, 7.271, 9.7], [7.026, 6.546, 9.848], [8.406, 3.376, 11.539], [0.326, 8.301, 8.498], [0.558, 6.259, 11.604], [5.387, 7.601, 8.106], [7.51, 8.94, 7.039], [7.438, 2.139, 11.969], [3.557, 6.176, 12.862], [2.685, 3.723, 7.84], [7.8, 0.941, 7.63], [0.717, 2.064, 10.975], [9.202, 10.196, 5.484], [6.32, 1.107, 11.456], [0.176, 9.542, 5.815], [5.873, 8.789, 12.376], [9.549, 5.746, 5.736], [3.637, 2.464, 11.147], [4.838, 2.644, 16.671], [5.148, 8.707, 5.844], [6.307, 1.23, 8.277], [0.181, 9.492, 7.429], [1.156, 9.562, 10.992], [6.652, 3.059, 14.916], [9.694, 7.779, 9.613], [4.427, 6.286, 10.3], [7.365, 5.146, 9.139], [5.132, 10.328, 6.1], [4.071, 3.967, 11.379], [1.743, 5.409, 5.9], [5.978, 4.854, 8.342], [9.933, 2.819, 11.555], [0.517, 6.892, 7.707], [3.486, 1.99, 9.605], [5.042, 3.117, 15.117], [0.481, 6.482, 6.133], [0.49, 7.967, 5.348], [2.345, 2.781, 5.415], [3.814, 0.568, 5.555], [5.6, 8.501, 10.788], [1.443, 8.888, 9.54], [0.352, 0.498, 10.89], [2.765, 4.144, 6.27], [6.256, 7.944, 6.775], [7.87, 3.982, 10.143], [6.687, 7.653, 13.202], [8.501, 5.274, 8.012], [6.734, 10.232, 12.255], [6.557, 0.323, 5.438], [7.849, 10.387, 6.368], [7.471, 6.075, 12.89], [2.602, 7.172, 15.372], [1.267, 0.123, 5.243], [0.97, 2.625, 9.489], [5.297, 0.058, 7.726], [2.272, 2.344, 8.586], [1.971, 1.234, 7.456], [5.749, 4.013, 6.952], [7.004, 6.656, 6.157], [9.913, 7.309, 11.182], [10.042, 2.288, 24.322], [7.405, 7.536, 21.166], [5.082, 7.767, 19.978], [6.078, 7.54, 17.898], [4.485, 8.303, 16.905], [3.644, 4.037, 24.748], [2.201, 7.536, 23.227], [4.792, 5.785, 24.315], [9.267, 7.747, 16.197], [4.865, 2.451, 19.868], [7.465, 0.509, 21.117], [10.04, 5.787, 24.33], [6.042, 5.786, 22.73], [6.084, 0.535, 24.696], [2.896, 2.27, 20.172], [1.969, 3.768, 21.066], [8.892, 7.538, 24.757], [0.404, 8.399, 17.238], [8.895, 0.544, 24.756], [4.981, 10.376, 20.118], [8.893, 4.036, 24.752], [4.791, 9.283, 24.32], [6.554, 9.296, 20.534], [0.791, 9.281, 22.745], [0.871, 0.481, 13.913], [8.581, 3.85, 14.836], [5.1, 5.73, 17.187], [0.835, 4.039, 24.695], [2.26, 7.684, 21.127], [0.118, 4.425, 14.666], [7.228, 4.184, 21.118], [3.319, 9.284, 22.933], [2.433, 0.428, 21.065], [10.1, 4.6, 19.669], [6.788, 2.363, 20.466], [8.571, 2.289, 22.933], [0.835, 0.537, 24.695], [7.457, 7.538, 23.223], [9.33, 6.022, 17.235], [3.644, 7.535, 24.747], [10.042, 9.287, 24.332], [8.558, 4.598, 18.364], [8.57, 9.29, 22.946], [3.316, 5.786, 22.931], [2.412, 8.686, 16.796], [0.798, 2.286, 22.739], [4.204, 2.009, 14.288], [8.888, 9.778, 15.648], [0.79, 5.79, 22.743], [3.322, 2.284, 22.938], [6.085, 4.042, 24.695], [10.374, 2.956, 20.721], [3.644, 0.534, 24.751], [3.424, 9.193, 20.486], [8.924, 3.356, 16.797], [6.801, 3.318, 18.552], [4.508, 5.112, 19.898], [7.458, 0.539, 23.228], [7.132, 7.691, 16.281], [8.569, 5.789, 22.942], [6.084, 7.532, 24.691], [6.095, 5.956, 20.67], [7.455, 4.039, 23.223], [4.861, 3.961, 18.217], [4.79, 2.286, 24.327], [10.194, 7.54, 14.468], [6.044, 2.292, 22.745], [8.769, 2.255, 19.827], [0.834, 7.538, 24.705], [6.045, 9.282, 22.738], [2.206, 4.035, 23.222], [2.207, 0.535, 23.224], [7.06, 0.912, 16.859], [2.863, 3.335, 18.415], [4.405, 4.573, 14.833], [8.372, 4.487, 12.69], [0.898, 1.82, 19.524], [9.016, 1.903, 14.416], [7.127, 6.003, 18.927], [8.559, 6.874, 11.924], [10.463, 8.759, 11.845], [3.106, 0.203, 13.699], [6.04, 5.453, 12.269], [2.58, 10.368, 15.9], [9.381, 10.402, 13.659], [1.956, 5.89, 19.33], [4.958, 6.703, 14.97], [2.461, 9.141, 18.789], [1.24, 6.088, 13.758], [10.397, 9.68, 19.947], [7.261, 9.114, 18.686], [1.049, 2.325, 16.526]]}, "structure_after_r2SCAN": {"cell_angstrom": [10.5, 10.5, 30.0], "elements": "Si O O O O O O Si O Si O O Si O Si Si O O O O O O O Si O Si Si Si O Si O O Si O Si O O O Si Si O O O O O O Si Si O O O O O O Si Si O O O O O Si Si O O O O Si O Si O Si Hf O O Hf O O Hf Hf Hf O O Hf O O Hf O O O O O O Hf Hf O O Hf O O O O O O O O Hf O O Hf O O Hf Hf O O Hf O O O O O O Hf O Hf O O O Hf O O O Hf Hf Hf Hf O O O O O Hf Hf Ra O O O O O O O O Th O O Th Ra Th O Th Ra O Ra", "tags": "11101010101011101001100101010110001111101001011000011100110100110100000121111222111222112121221211121112111222122122121122212111121221212121222211111111111111111111", "positions_angstrom": [[4.471, 5.593, 11.686], [2.382, 9.775, 11.85], [7.417, 5.99, 14.46], [4.388, 4.452, 6.128], [4.634, 9.3, 13.365], [7.135, 4.186, 6.061], [2.148, 2.292, 11.794], [8.097, 5.47, 6.437], [4.763, 1.576, 11.783], [2.338, 1.19, 5.873], [6.44, 1.26, 9.854], [5.652, 2.505, 7.506], [5.559, 7.346, 9.696], [7.013, 6.614, 9.811], [8.413, 3.515, 11.626], [0.326, 8.301, 8.498], [0.496, 6.384, 11.607], [5.387, 7.601, 8.106], [7.51, 8.94, 7.039], [7.47, 2.224, 12.009], [3.571, 6.339, 12.784], [2.685, 3.723, 7.84], [7.8, 0.941, 7.63], [0.703, 2.137, 10.971], [9.202, 10.196, 5.484], [6.326, 1.233, 11.449], [0.176, 9.542, 5.815], [5.784, 8.945, 12.3], [9.549, 5.746, 5.736], [3.63, 2.556, 11.112], [4.608, 2.955, 16.718], [5.148, 8.707, 5.844], [6.307, 1.23, 8.277], [0.181, 9.492, 7.429], [1.075, 9.627, 10.993], [6.523, 3.45, 15.045], [9.66, 7.815, 9.579], [4.41, 6.365, 10.252], [7.358, 5.192, 9.149], [5.132, 10.328, 6.1], [3.976, 4.08, 11.315], [1.743, 5.409, 5.9], [5.978, 4.854, 8.342], [9.931, 2.898, 11.594], [0.517, 6.892, 7.707], [3.494, 1.998, 9.594], [4.896, 3.385, 15.163], [0.481, 6.482, 6.133], [0.49, 7.967, 5.348], [2.345, 2.781, 5.415], [3.814, 0.568, 5.555], [5.54, 8.639, 10.706], [1.413, 8.922, 9.556], [0.322, 0.585, 10.824], [2.765, 4.144, 6.27], [6.256, 7.944, 6.775], [7.885, 4.078, 10.203], [6.482, 7.712, 13.063], [8.501, 5.274, 8.012], [6.735, 10.333, 12.182], [6.557, 0.323, 5.438], [7.849, 10.387, 6.368], [7.38, 6.184, 12.831], [2.565, 7.433, 15.255], [1.267, 0.123, 5.243], [0.976, 2.688, 9.481], [5.297, 0.058, 7.726], [2.272, 2.344, 8.586], [1.971, 1.234, 7.456], [5.749, 4.013, 6.952], [7.004, 6.656, 6.157], [9.838, 7.415, 11.183], [9.93, 2.826, 24.321], [7.298, 8.069, 21.16], [4.965, 8.338, 20.051], [6.035, 7.914, 17.848], [4.342, 8.514, 16.917], [3.532, 4.575, 24.748], [2.09, 8.074, 23.226], [4.681, 6.323, 24.314], [9.186, 7.902, 16.026], [4.617, 3.138, 20.036], [7.394, 1.017, 21.116], [9.928, 6.326, 24.33], [5.93, 6.324, 22.729], [5.972, 1.073, 24.695], [2.671, 2.781, 20.178], [1.8, 4.294, 21.081], [8.781, 8.077, 24.756], [0.323, 8.303, 17.166], [8.784, 1.082, 24.756], [4.902, 11.004, 20.114], [8.782, 4.574, 24.751], [4.679, 9.821, 24.32], [6.443, 9.817, 20.485], [0.68, 9.819, 22.744], [0.801, 0.931, 13.776], [8.531, 4.265, 15.074], [5.16, 6.006, 17.073], [0.723, 4.577, 24.694], [2.108, 8.303, 21.131], [0.086, 4.594, 14.752], [7.024, 4.67, 21.129], [3.208, 9.822, 22.932], [2.321, 0.914, 21.057], [9.952, 5.082, 19.588], [6.538, 2.821, 20.505], [8.46, 2.827, 22.932], [0.724, 1.076, 24.694], [7.346, 8.076, 23.223], [8.868, 5.988, 16.797], [3.532, 8.074, 24.747], [9.931, 9.825, 24.332], [8.352, 4.796, 18.376], [8.459, 9.828, 22.945], [3.204, 6.324, 22.931], [2.298, 8.878, 16.777], [0.687, 2.825, 22.739], [4.154, 2.206, 14.303], [8.866, 9.918, 15.449], [0.678, 6.328, 22.743], [3.211, 2.823, 22.938], [5.973, 4.58, 24.695], [10.18, 3.485, 20.732], [3.533, 1.072, 24.751], [3.339, 9.702, 20.383], [8.844, 3.434, 16.938], [6.566, 3.66, 18.549], [4.43, 5.762, 19.722], [7.346, 1.077, 23.228], [7.005, 8.042, 16.208], [8.458, 6.327, 22.942], [5.972, 8.07, 24.69], [6.003, 6.464, 20.646], [7.343, 4.577, 23.223], [4.669, 4.363, 18.199], [4.679, 2.824, 24.327], [10.161, 7.525, 14.393], [5.933, 2.83, 22.744], [8.533, 2.912, 19.835], [0.722, 8.076, 24.704], [5.933, 9.82, 22.738], [2.094, 4.574, 23.222], [2.096, 1.073, 23.224], [7.088, 1.339, 16.783], [2.665, 3.807, 18.423], [4.166, 4.802, 14.834], [8.358, 4.63, 12.763], [0.66, 2.272, 19.603], [8.859, 2.26, 14.527], [7.094, 6.448, 18.937], [8.461, 6.99, 11.88], [10.336, 8.889, 11.797], [2.993, 0.416, 13.697], [6.027, 5.442, 12.163], [2.327, 10.528, 15.832], [9.28, 10.898, 13.587], [1.776, 6.392, 19.415], [4.912, 6.917, 14.972], [2.337, 9.566, 18.711], [1.268, 6.191, 13.742], [10.346, 10.026, 20.202], [7.09, 9.557, 18.629], [1.039, 2.613, 16.448]]}, "run_times": ["melt and quench of 2 cells with the learned potential PET-MAD, 64 runs (164 atoms): 2,146 to 8,077 s each on 4 vCPUs (AMD EPYC, Intel Xeon).", "r²SCAN relaxation, 128 runs (164 atoms): 296 to 2,464 s each on 16 vCPUs (AMD EPYC, Intel Xeon).", "HSE06 single point, 4 runs (164 atoms): 992 to 1,272 s each on 16 vCPUs (Intel Xeon)."]}